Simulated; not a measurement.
{"formula": "La10Bi8O27", "space_group": "P1", "property": "spontaneous polarisation and its reversal", "method": {"name": "r²SCAN, by the Berry phase along a path from a relaxed non-polar structure, at 0 K", "program": "The DFT code, with our own scripts for that structure, the path, the branch and the barrier", "known_error": "No measurement tests this route's polarisation, but those of 22 ferroelectric phases were typically 28% from the measured ones in our tests."}, "notes": ["The polarisation by this route is the change from the reference, a non-polar structure halfway to the reversed crystal, on the one branch that the Berry phase follows over 10 points of a path from there to the crystal, which are interpolated and not relaxed. It is the charge that this route carries, and one that moves other atoms, or turns whole molecules, can give another size or the opposite sign.", "The components add as vectors along the cell's oblique axes, and so aren't projections.", "The reference was relaxed with its symmetry held, and is given with its own axes, origin and order of sites.", "The ideal field comes from the path's steepest slope of the energy against the polarisation, with the whole crystal turning over at once. Real crystals switch at far lower fields, by moving the walls between domains, if they don't break down first.", "References were sought only in the crystal's primitive cell. An antipolar order that needs a larger cell wasn't tried, and could lie far lower, even below the crystal.", "The search can miss a real ferroelectric, as in our tests it did NaNO₂, which reverses by turning its groups.", "Where a cation has a lone pair, as Pb, Bi and Sn can, r²SCAN can greatly overstate the polar distortion, as it did in PbTiO₃ and Sn₂P₂S₆.", "The values leave out spin–orbit coupling.", "The remaining notes are on the crystal's structure and ground state.", "The gap in r²SCAN is typically 20 to 30% too narrow, by our tests.", "With spin–orbit coupling a gap in r²SCAN is usually too narrow, so it needn't be nearer the real one than the gap without."], "caution": "Some of these results are doubtful; see the notes after them.", "values": {"spontaneous_polarisation_μC_per_cm2": null, "switching_barrier_upper_bound_meV_per_atom": 31.3, "polar_well_depth_upper_bound_meV_per_atom": 27.3, "ideal_switching_field_upper_bound_MV_per_cm": 64.0, "polarisation_by_this_route_μC_per_cm2": 15.3, "its_components_along_the_axes_μC_per_cm2": {"a": 0.4, "b": 11.9, "c": -14.3}, "quanta_between_branches_μC_per_cm2": {"a": 16.1, "b": 20.4, "c": 20.4}, "shifts_along_the_polarisation_Å": {"La1": 0.23, "La2": 0.1, "La3": 0.19, "La4": -0.04, "La5": 0.16, "La6": 0.16, "La7": 0.48, "La8": 0.08, "La9": -0.05, "La10": 0.17, "Bi1": 0.03, "Bi2": 0.22, "Bi3": -0.12, "Bi4": 0.33, "Bi5": 0.05, "Bi6": 0.21, "Bi7": -0.13, "Bi8": 0.33, "O1": 0.08, "O2": -0.13, "O3": 0.23, "O4": 0.05, "O5": 0.24, "O6": 0.18, "O7": 0.03, "O8": 0.29, "O9": 0.02, "O10": -0.19, "O11": 0.1, "O12": 0.16, "O13": 0.03, "O14": 0.24, "O15": 0.2, "O16": -2.36, "O17": 0.0, "O18": 0.07, "O19": 0.25, "O20": 0.05, "O21": 0.05, "O22": 0.26, "O23": 0.14, "O24": -0.25, "O25": 0.17, "O26": 0.07, "O27": 0.05}, "reference_band_gap_eV": 1.54, "reference_energy_above_the_crystal_meV_per_atom": 27.3, "reference_structure": {"space_group": "P-1", "cell": {"a": 8.146, "b": 10.002, "c": 10.439, "alpha": 76.74, "beta": 78.66, "gamma": 78.24}, "sites": [["La", "2i", 0.0915, 0.4689, 0.1615], ["La", "2i", 0.098, 0.1593, 0.4506], ["La", "2i", 0.2452, 0.5003, 0.4995], ["La", "2i", 0.4039, 0.8339, 0.5476], ["La", "2i", 0.4109, 0.5127, 0.8365], ["Bi", "2i", 0.0766, 0.8473, 0.8557], ["Bi", "2i", 0.2449, 0.8086, 0.2229], ["Bi", "2i", 0.2625, 0.1893, 0.7754], ["Bi", "2i", 0.4301, 0.1574, 0.1475], ["O", "1a", 0, 0, 0], ["O", "2i", 0.0461, 0.4015, 0.4055], ["O", "2i", 0.1058, 0.952, 0.6296], ["O", "2i", 0.1184, 0.6111, 0.9371], ["O", "2i", 0.1546, 0.2108, 0.2052], ["O", "2i", 0.1855, 0.3994, 0.765], ["O", "2i", 0.204, 0.7711, 0.4286], ["O", "2i", 0.2698, 0.5974, 0.2364], ["O", "2i", 0.3048, 0.2303, 0.5693], ["O", "2i", 0.3639, 0.7801, 0.7887], ["O", "2i", 0.3932, 0.3801, 0.0703], ["O", "2i", 0.3984, 0.0537, 0.363], ["O", "2i", 0.4493, 0.5864, 0.603], ["O", "2i", 0.4902, 0.2225, 0.8161]]}}, "structure": {"cell": {"a": 8.222, "b": 10.399, "c": 10.429, "alpha": 70.92, "beta": 78.59, "gamma": 78.57}, "sites": [["La", "1a", 0, 0, 0], ["La", "1a", 0.0014, 0.6818, 0.3094], ["La", "1a", 0.1707, 0.6763, 0.6381], ["La", "1a", 0.1753, 0.3406, 0.9488], ["La", "1a", 0.3389, 0.6752, 0.9698], ["La", "1a", 0.497, 0.7013, 0.3037], ["La", "1a", 0.5022, 0.0086, 0.9674], ["La", "1a", 0.6756, 0.6463, 0.6429], ["La", "1a", 0.6785, 0.3342, 0.9497], ["La", "1a", 0.8353, 0.6769, 0.9687], ["Bi", "1a", 0.0075, 0.3419, 0.6424], ["Bi", "1a", 0.1725, 0.0029, 0.3022], ["Bi", "1a", 0.3326, 0.3637, 0.2845], ["Bi", "1a", 0.3371, 0.9797, 0.6652], ["Bi", "1a", 0.4979, 0.3438, 0.6406], ["Bi", "1a", 0.6719, 0.0012, 0.3021], ["Bi", "1a", 0.8397, 0.3643, 0.2864], ["Bi", "1a", 0.8373, 0.9808, 0.6658], ["O", "1a", 0.0431, 0.7497, 0.075], ["O", "1a", 0.0712, 0.3894, 0.3207], ["O", "1a", 0.1142, 0.9199, 0.6191], ["O", "1a", 0.1307, 0.5862, 0.8797], ["O", "1a", 0.2032, 0.7845, 0.38], ["O", "1a", 0.2105, 0.0909, 0.081], ["O", "1a", 0.2249, 0.3947, 0.698], ["O", "1a", 0.2651, 0.9378, 0.8766], ["O", "1a", 0.3168, 0.5698, 0.2473], ["O", "1a", 0.3748, 0.3883, 0.0794], ["O", "1a", 0.41, 0.7677, 0.7074], ["O", "1a", 0.4487, 0.9499, 0.2537], ["O", "1a", 0.4641, 0.5655, 0.5521], ["O", "1a", 0.4678, 0.2662, 0.8583], ["O", "1a", 0.5419, 0.7694, 0.0549], ["O", "1a", 0.5602, 0.0284, 0.7241], ["O", "1a", 0.6341, 0.57, 0.893], ["O", "1a", 0.6997, 0.0894, 0.085], ["O", "1a", 0.7083, 0.7828, 0.3913], ["O", "1a", 0.7279, 0.3929, 0.6945], ["O", "1a", 0.7726, 0.5709, 0.2477], ["O", "1a", 0.8247, 0.9386, 0.8773], ["O", "1a", 0.8486, 0.7691, 0.7063], ["O", "1a", 0.8874, 0.385, 0.0819], ["O", "1a", 0.9471, 0.9462, 0.2503], ["O", "1a", 0.9696, 0.2532, 0.8624], ["O", "1a", 0.9745, 0.5599, 0.5581]], "relaxed_in": "r²SCAN", "starting_structure": "a calculated one from the Materials Project"}, "ground_state": {"method": "r²SCAN", "program": "dft", "energy_above_hull_meV_per_atom": 3, "magnetic_order": "none"}, "notes_on_the_results": {"notes": ["The polarisation is given as this route's and not as the crystal's, since only long routes were found, and those can differ widely in the charge that they carry.", "The shifts of the crystal's sites run from the reference to the crystal, and are measured from the mean of the O atoms. The largest shift in any direction is 2.43 Å, of O.", "The path has a hump, 57% of the way from the crystal to the reference. It may be far smaller or absent on a better path, and another route could be easier. Without the hump, the barrier would be the reference's own height.", "The path has a gap at every point that was calculated.", "The search found only far references, which take a large shear, or a shift of over 1.2 Å for some atom or 0.56 Å as a root mean square. A real crystal may well not switch by so long a route.", "The remaining notes are on the crystal's structure and ground state.", "The ground state's band edges weren't searched for again with spin–orbit coupling, so its gap with that may be too wide."]}, "run_times": {"this_property": ["r²SCAN relaxation, 2 runs (45 atoms, 12 k-points): 31 s (2 steps) and 96 s (12 steps) on 16 vCPUs (Intel Xeon).", "r²SCAN single point (45 atoms, 60 k-points): 67 s on 16 vCPUs (Intel Xeon).", "r²SCAN single point with band energies, 2 runs (45 atoms, 12 k-points): 24 s (bands at 7 k-points) and 95 s (bands at 68 k-points) on 16 vCPUs (Intel Xeon).", "r²SCAN single point with Berry-phase polarisation, 10 runs (45 atoms, 3×3×3 k-mesh): 21 to 72 s each on 16 vCPUs (Intel Xeon), summing to 9.1 min.", "Together these used 3.8 vCPU-hours."]}}